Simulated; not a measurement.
{"formula": "CeRhIn5", "space_group": "P4/mmm", "property": "the elastic constants, and the bulk, shear and Young's moduli", "method": {"name": "small strains, starting from the crystal as relaxed in SCAN", "program": "VASP 6.6.1", "run_in": "SCAN", "as_run": ["VASP strained the relaxed crystal, in SCAN."], "in_general": "The cell is strained slightly along each independent direction, its atoms are relaxed, and the elastic constants are read from the stresses, in the ground state's own method and magnetic order. The moduli are Hill's means for a dense polycrystal at 0 K. They say how a perfect crystal gives at first, and nothing of when it yields or breaks. Our DFT code, VASP or ABINIT gives the forces and stresses, and our own scripts fit the constants to them. Outside our DFT code they also relax the atoms, and they correct VASP's stress for its cutoff."}, "notes": ["VASP strained the relaxed crystal, in SCAN."], "values": {"bulk_modulus_in_GPa": null, "shear_modulus_in_GPa": null, "Young's_modulus_in_GPa": null}, "structure": {"cell": {"a": 4.659, "c": 7.49}, "sites": [["Ce", "1a", 0, 0, 0], ["Rh", "1b", 0, 0, 0.5], ["In", "1c", 0.5, 0.5, 0], ["In", "4i", 0, 0.5, 0.3053]], "relaxed_in": "SCAN", "starting_structure": "a calculated one from the Materials Project"}, "notes_on_the_results": {"notes": ["Stiffness: no result. A strained cell's calculation didn't finish."]}, "run_times": {"this_calculation": ["The learned potential PET-OMat, finite-difference Hessian to precondition DFT's relaxation, 4 runs (14 atoms): 9 to 10 s each on 4 vCPUs (AMD EPYC), summing to 39 s.", "VASP, SCAN relaxation in a fixed cell for the elastic constants, 3 runs (14 atoms, 9×9×9 k-mesh, spin-polarised): from 2.7 h (3 steps) to 4.9 h (4 steps) on 32 vCPUs (AMD EPYC), summing to 11 h.", "VASP, SCAN relaxation in a fixed cell for the elastic constants, unfinished (14 atoms, 9×9×9 k-mesh, spin-polarised): 5.0 h on 32 vCPUs (AMD EPYC).", "Together these used 496 vCPU-hours."]}}